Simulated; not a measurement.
{"step": "CNH* → NH* + C*", "face": "C49-TiSi₂(021)", "about": "Part of a network of reactions for the thermal atomic layer deposition of TiSi2 on itself. The slab was cut from the crystal at rev-vdW-DF2's lattice (a = 3.537, b = 13.585, c = 3.572 Å), and is 8.6 Å thick, with its lowest 56% of atoms held and Si outermost. In rev-vdW-DF2 it had the lowest surface energy, by only 0.1%, of 34 endings of 9 low-index faces that aren't polar, each in its smallest cell, at chemical potentials midway between those of the film's equilibria with its two neighbouring solids. In rev-vdW-DF2's tests of this slab with Cl, CO and an adatom, a finer k-mesh than the energies' moved an energy of adsorption by up to 0.010 eV (0.7%), a wider cell (where the site was the same) by 0.01 eV (0.8%), and more held layers by 0.04 eV (3.3%), where the percentages are of those energies' mean size. By rev-vdW-DF2's static energies this ending would take up more Si even at the film's Si-poor limit, so a lone fragment here binds to a face that would probably be partly covered. The solid TiSi2 of a cycle's reactions is the usual form, against which this one's static energy is -0.015 eV an atom in rev-vdW-DF2. The film is taken to be this form of the crystal, though it may grow in another, or be amorphous.", "method": "Plane-wave PAW DFT in our DFT code. rev-vdW-DF2 made the structures and vibrations, from starts that learned potentials proposed, and r²SCAN+rVV10, optB88-vdW and RPBE are single points on those structures. optB88-vdW is close kin to rev-vdW-DF2, so their agreement shows little, and RPBE has no dispersion, so it binds large fragments too weakly. A star marks what is adsorbed. Each fragment is alone in its cell on a clean face, where a film that grows is crowded and rough. Energies are electronic, with no zero-point energy unless they say so. The slab is Ti30Si60, with its lowest 50 atoms held, in a cell of 1.36 nm² by 22.5 Å, with a dipole correction. Its k-mesh is 2×2 shifted for structures and 3×3 for energies, which are extrapolated from a Gaussian smearing of 0.2 eV. Each energy had a search for lower electronic states. rev-vdW-DF2's also tested for a magnet, and the other methods have spin only where it found one. Wavenumbers are with the slab held still, so by the reduced mass the stretch of a bond to one of its atoms is too low, by up to about half where that atom is much the lighter. Reactants and products are each at their lowest found, and apart, from runs that aren't among those timed here. Atoms count as bonded within 1.22 times the sum of their covalent radii plus 0.1 Å, and hollows of different stacking aren't told apart.", "search": "The learned potential PET-MAD began 18 scans and 40 guesses with the bonds half made, and refined the lowest, which it also tried at 24 other places. Another learned potential climbed from 32 copies of the lowest tops. DFT tried 2 of the lowest paths, and a lower one may exist. Moves between sites and conformers are taken to be faster than the step. One calculator jumped between all these structures, which is the likely cause of any warning on its trajectory's energy.", "known_errors": ["Against 15 barriers of small molecules on Ru, Rh, Ir and NiAl, derived from measurements (three are those of functionals that match molecular beams, one of them RPBE), the mean absolute error was 0.41 eV (46% of the mean size) in rev-vdW-DF2, 0.50 (55%) in r²SCAN+rVV10, 0.35 (39%) in optB88-vdW and 0.16 (18%) in RPBE. On average rev-vdW-DF2 put the 7 from the gas 0.56 eV (77%) too low, the 5 splittings on the surface 0.29 eV (31%) too low and the 3 recombinations 0.28 eV (22%) too high. In rev-vdW-DF2, 29 differences between them of over 0.2 eV (0.87 on average) were 58% off, and 86% had the right sign. So rev-vdW-DF2 missed our pass mark (0.2 eV and 25%, with differences under 50% off and 85% right in sign). RPBE met it. Trends between faces are barely tested. No measured case had a halogen, a precursor or a large ligand, or was on Mo or a silicide.", "A random 162 steps were searched again on PET-MAD alone, about three times as hard and from another seed. In rev-vdW-DF2 its top was over 0.1 eV lower (about 14% of a typical barrier) in 24, and that much higher in 11. Only 10 of the lower ones were converged saddles that lead to the products, and those were at most 0.5 eV lower.", "As a test of the program alone, VASP made r²SCAN+rVV10 single points on the same structures for 1099 steps of smaller fragments without spin. Its barriers differed from our DFT code's by a mean 0.004 eV (0.6% of their mean size), and by at most 0.03."], "outcome": "The top is a saddle that was converged on DFT's forces, with a negative curvature along its mode. DFT relaxations from its two sides gave the structures before and after it. Those could stop at 0.05 eV/Å, so either may be a shelf and no true minimum.", "top_above_the_reactants_eV": {"rev-vdW-DF2": 0.72, "r²SCAN+rVV10": 0.75, "optB88-vdW": 0.67, "RPBE": 0.76, "range": "0.09 eV, 12% of their mean size (0.08 eV without RPBE)"}, "reaction_energy_eV": {"rev-vdW-DF2": -1.28, "r²SCAN+rVV10": -1.42, "optB88-vdW": -1.39, "RPBE": -1.21, "range": "0.21 eV, 16% of their mean size (0.14 eV without RPBE)", "signs": "agree"}, "rates": {"about": "By transition-state theory, at kT/h over the highest in free energy of the top and the two sides, with no tunnelling, diffusion or count of equivalent paths. Where two fragments meet, a constant is per site, and is to be multiplied by both coverages. The adsorbate's atoms vibrate harmonically on a rigid slab, with imaginary modes and those under 50 cm⁻¹ raised to that, which understates the entropy of what is loosely bound.", "°C": [200, 300, 400], "forward": {"rev-vdW-DF2_zero_point_change_to_the_top_eV": -0.06, "rev-vdW-DF2_prefactor_over_the_top_at_300_°C_per_s": "1.0e+13", "log10_rate_constant_per_s": {"rev-vdW-DF2": [6.0, 7.2, 8.1], "r²SCAN+rVV10": [5.6, 6.9, 7.9], "optB88-vdW": [6.5, 7.7, 8.5], "RPBE": [5.5, 6.9, 7.8], "range": [1.0, 0.8, 0.7], "range_without_RPBE": [0.9, 0.8, 0.6]}}, "backward": {"rev-vdW-DF2_zero_point_change_to_the_top_eV": -0.03, "rev-vdW-DF2_prefactor_over_the_top_at_300_°C_per_s": "8.0e+12", "log10_rate_constant_per_s": {"rev-vdW-DF2": [-8.1, -4.4, -1.8], "r²SCAN+rVV10": [-10.0, -6.0, -3.1], "optB88-vdW": [-8.7, -4.9, -2.2], "RPBE": [-7.8, -4.1, -1.6], "range": [2.2, 1.9, 1.5], "range_without_RPBE": [1.9, 1.6, 1.3]}}}, "in_rev-vdW-DF2": {"apart": {"CNH*": "C to 1 Si and 2 Ti; N to 1 Si and 1 Ti", "C*": "C to 2 Si and 2 Ti", "NH*": "N to 1 Si and 2 Ti"}, "along_the_path": {"before": {"eV_against_the_top_on_the_structures_mesh": -0.38, "parting_C1–N2_Å": 1.46, "bonded": "C to 2 Si and 2 Ti; N to 1 Si and 1 Ti"}, "top": {"eV_against_the_top_on_the_structures_mesh": 0.0, "parting_C1–N2_Å": 1.84, "bonded": "C to 2 Si and 2 Ti; N to 1 Si and 2 Ti"}, "after": {"eV_against_the_top_on_the_structures_mesh": -1.41, "parting_C1–N2_Å": 2.72, "bonded": "C to 2 Si and 2 Ti; N to 1 Si and 2 Ti"}}, "at_the_top": {"bonds_to_the_slab_Å": {"C1–Si(s)": [1.85, 1.88], "C1–Ti(s)": [2.19, 2.24], "N2–Si(s)": [1.87], "N2–Ti(s)": [2.12, 2.44]}, "own_bonds_Å": {"C1–N2": 1.84, "N2–H3": 1.03}, "bader_charge_e": -2.65, "bader_charges_e": {"C1": -1.71, "N2": -1.33, "H3": 0.39}, "work_function_eV": {"clean": 4.95, "with_it": 4.67}, "d_band_centre_of_the_bonded_atoms_when_clean_eV": 1.01, "largest_move_of_a_slab_atom_Å": 0.71, "wavenumbers_cm-1": "406i 287 333 381 490 737 846 908 3382", "structure_Å": "C1 0.00 0.00 0.27; N2 -1.84 -0.10 0.43; H3 -2.02 -0.46 1.38; Ti(s) 1.10 1.02 -1.33; Ti(s) -1.11 -1.40 -1.08; Si(s) 1.28 -1.33 0.16; Si(s) -1.03 1.58 0.26; Ti(s) -3.60 0.78 -1.00"}}, "run_times": ["a search for a fragment's poses with the learned potential PET-MAD (93 atoms): 317 s on 16 vCPUs (Intel Xeon).", "a search for a step's saddles with the learned potential PET-MAD (93 atoms): 978 s on 16 vCPUs (AMD EPYC).", "rev-vdW-DF2 search for a saddle and its ends in our DFT code, with the learned potential PET-MAD choosing the steps (93 atoms): 1,406 s on 16 vCPUs (Intel Xeon).", "rev-vdW-DF2 relaxation of a slab in our DFT code (90 atoms): 52 s on 16 vCPUs (Intel Xeon).", "rev-vdW-DF2 single point on a slab in our DFT code, with a search for lower electronic states, 3 runs (90 to 93 atoms): 19 to 490 s each on 16 vCPUs (AMD EPYC, Intel Xeon).", "r²SCAN+rVV10 single point on a slab in our DFT code, with a search for lower electronic states, 2 runs (90 to 93 atoms): 201 to 239 s each on 16 vCPUs (Intel Xeon).", "optB88-vdW single point on a slab in our DFT code, with a search for lower electronic states, 2 runs (90 to 93 atoms): 46 to 132 s each on 16 vCPUs (AMD EPYC, Intel Xeon).", "RPBE single point on a slab in our DFT code, with a search for lower electronic states, 2 runs (90 to 93 atoms): 44 to 59 s each on 16 vCPUs (Intel Xeon).", "searches for saddles and their ends with a learned potential, and not DFT (93 atoms): 19 s on one shared H100.", "rev-vdW-DF2 force constants of an adsorbate by finite differences in our DFT code (93 atoms): 274 s on 16 vCPUs (AMD EPYC)."]}